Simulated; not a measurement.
{"fragment": "Al(N(CH3)2)(Me-amd)", "formula": "AlC6H15N3", "abbreviations": {"Me-amd": "N,N'-dimethylacetamidinate, C4H9N2"}, "face": "RuAl(110)", "about": "Part of a network of reactions for the thermal atomic layer deposition of RuAl on itself. The slab was cut from the crystal at rev-vdW-DF2's lattice (a = 2.993 Å), and is 6.3 Å thick, with its lowest 50% of atoms held and Al and Ru outermost. In rev-vdW-DF2 its surface energy is 42% above that of the lowest face that was tried, (100), at chemical potentials midway between those of the film's equilibria with its two neighbouring solids. In rev-vdW-DF2's tests of this slab with Cl, CO and an adatom, a finer k-mesh than the energies' moved an energy of adsorption by up to 0.007 eV (0.4%), a wider cell (where the site was the same) by 0.01 eV (0.6%), and more held layers by 0.05 eV (2.7%), where the percentages are of those energies' mean size. The clean slab has no moment in rev-vdW-DF2, but r²SCAN+rVV10 has a magnetic state that is 1 meV an atom lower, which isn't used.", "method": "Plane-wave PAW DFT. rev-vdW-DF2 made the structures and vibrations, from starts that learned potentials proposed, and r²SCAN+rVV10, optB88-vdW and RPBE are single points on those structures. optB88-vdW is close kin to rev-vdW-DF2, so their agreement shows little, and RPBE has no dispersion, so it binds large fragments too weakly. A star marks what is adsorbed. Each fragment is alone in its cell on a clean face, where a film that grows is crowded and rough. Energies are electronic, with no zero-point energy unless they say so. The slab is Al56Ru56, with its lowest 56 atoms held, in a cell of 1.77 nm² by 25 Å, with a dipole correction. Its k-mesh is 2×2 shifted for structures and 3×3 shifted for energies, which are extrapolated from a Gaussian smearing of 0.2 eV. Each energy had a search for lower electronic states. rev-vdW-DF2's also tested for a magnet, and the other methods have spin only where it found one. Free molecules and solids were relaxed in rev-vdW-DF2 too, in cells and meshes of their own, and each method has one cutoff for them and the slab. Atoms count as bonded within 1.22 times the sum of their covalent radii plus 0.1 Å, and hollows of different stacking aren't told apart. Wavenumbers are with the slab held still, so by the reduced mass the stretch of a bond to one of its atoms is too low, by up to about half where that atom is much the lighter.", "search": "The learned potential PET-MAD relaxed 112 starts, which were made by docking it at random sites. It then tried 96 changes to the lowest. Another learned potential relaxed 144 more starts. DFT relaxed 4 of the proposed structures.", "known_errors": ["Against 9 binding energies of H, O and small molecules on Ru, Rh and Ir, derived from measurements, the mean absolute error was 0.33 eV (29% of the mean size) in rev-vdW-DF2, 0.49 (43%) in r²SCAN+rVV10, 0.33 (29%) in optB88-vdW and 0.29 (25%) in RPBE. In rev-vdW-DF2, all of them were too strong. RPBE's error is mostly that of NH₃ and two alkanes, which it binds too weakly or not at all. In rev-vdW-DF2, 7 differences between them of over 0.2 eV (0.61 on average) were 25% off, and 100% had the right sign. So rev-vdW-DF2 missed our pass mark (0.2 eV and 25%, with differences under 50% off and 85% right in sign). Trends between faces are barely tested. No measured case had a halogen, a precursor or a large ligand, or was on Mo or a compound.", "In all 26 whole reactions that were checked against tabulated enthalpies (of metal halides, carbonyls and RuO₄), all four methods put the way from the gaseous precursor to the film too far uphill, by a mean 1.6 to 1.9 eV a molecule (47% to 57% of the mean size). Their spread doesn't show this error, and how it's shared among the steps is unknown.", "A random 75 early fragments were searched again, about three times as hard and from another seed. In rev-vdW-DF2 that found a state over 0.1 eV lower (3% of a mean formation energy) in 6 of them, by at most 0.8 eV. The larger ones among them had had about 50 to 65 starts on PET-MAD, where later ones have 112."], "first_starts_that_became_something_else_on_PET-MAD": {"Al(CH3CNCH3)(N(CH3)2)(CH3N)*": 2, "Al(CH3NCCH2)(N(CH3)2)(CH3N)* + H*": 1, "Al(CH3NC(CH2)NCH3)(N(CH3)2)* + H*": 1}, "formation_energy_eV": {"reaction": "Al(solid) + 6 CH4(g) + 3 NH3(g) → Al(N(CH3)2)(Me-amd)* + 9 H2(g)", "rev-vdW-DF2": 2.48, "r²SCAN+rVV10": 3.05, "optB88-vdW": 2.15, "RPBE": 5.47, "range": "3.32 eV, 101% of their mean size (0.90 eV without RPBE)", "signs": "agree"}, "in_rev-vdW-DF2": {"bonded": "Al to 1 Al and 2 Ru; N to 1 Ru", "bonds_to_the_slab_Å": {"Al1–Ru(s)": [2.5, 2.7], "Al1–Al(s)": [2.89], "N6–Ru(s)": [2.23]}, "own_bonds_Å": {"Al1–N6": 1.91, "C2–N6": 1.47, "N6–C7": 1.47, "Al1–N15": 1.93, "C11–N15": 1.45, "Al1–C16": 2.35, "N15–C16": 1.34, "C16–C17": 1.49, "Al1–N21": 1.95, "C16–N21": 1.34, "N21–C22": 1.43}, "bader_charge_e": 0.69, "bader_charges_e": {"Al1": 2.19, "C2": 0.31, "N6": -1.27, "C7": 0.31, "C11": 0.36, "N15": -1.35, "C16": 0.97, "C17": 0.01, "N21": -1.35, "C22": 0.37}, "work_function_eV": {"clean": 4.91, "with_it": 3.97}, "d_band_centre_of_the_bonded_atoms_when_clean_eV": -0.83, "largest_move_of_a_slab_atom_Å": 0.25, "wavenumbers_cm-1": "27 33 56 65 74 79 97 111 134 151 163 177 194 196 238 247 269 291 301 321 352 356 438 474 545 566 579 587 790 914 928 1004 1017 1059 1069 1076 1093 1112 1113 1123 1140 1204 1242 1338 1347 1368 1382 1389 1407 1411 1414 1418 1429 1431 1434 1443 1445 1450 1487 1488 2520 2866 2871 2899 2917 2921 2933 2949 2953 2970 2989 3005 3007 3018 3057", "poses_and_their_eV_above_it_on_the_structures_mesh": [["Al to 1 Al and 2 Ru; N to 1 Ru", 0.0], ["Al to 2 Al and 2 Ru; N to 1 Ru", 0.01]], "structure_Å": "Al1 0.00 0.00 2.13; C2 1.75 2.08 3.12; H3 1.61 1.94 4.21; H4 2.72 2.58 2.95; H5 0.95 2.73 2.74; N6 1.71 0.77 2.43; C7 2.70 -0.11 3.07; H8 3.73 0.27 2.93; H9 2.66 -1.12 2.65; H10 2.51 -0.18 4.16; C11 -0.58 -2.61 3.88; H12 -0.51 -2.75 4.97; H13 -1.47 -3.14 3.51; H14 0.30 -3.09 3.42; N15 -0.59 -1.21 3.51; C16 -1.58 -0.36 3.82; C17 -2.77 -0.75 4.63; H18 -3.22 0.11 5.15; H19 -3.54 -1.17 3.95; H20 -2.52 -1.51 5.37; N21 -1.39 0.83 3.23; C22 -2.32 1.91 3.21; H23 -2.80 2.01 2.18; H24 -3.15 1.80 3.92; H25 -1.81 2.87 3.39; Al(s) -0.79 1.69 -0.08; Ru(s) 1.69 0.87 0.21; Ru(s) -0.85 -0.92 -0.03"}, "run_times": ["a search for a fragment's poses with the learned potential PET-MAD (137 atoms): 1,059 s on 16 vCPUs (AMD EPYC).", "relaxations with a learned potential, and not DFT (137 atoms): 44 s on one shared H100.", "rev-vdW-DF2 relaxation of a slab, 5 runs (112 to 137 atoms): 59 to 713 s each on 16 vCPUs (AMD EPYC, Intel Xeon).", "rev-vdW-DF2 single point on a slab, with a search for lower electronic states, 4 runs (112 to 137 atoms): 43 to 1,091 s each on 16 vCPUs (AMD EPYC, Intel Xeon).", "r²SCAN+rVV10 single point on a slab, with a search for lower electronic states, 2 runs (112 to 137 atoms): 177 to 289 s each on 16 vCPUs (AMD EPYC).", "optB88-vdW single point on a slab, with a search for lower electronic states, 2 runs (112 to 137 atoms): 86 to 302 s each on 16 vCPUs (AMD EPYC, Intel Xeon).", "RPBE single point on a slab, with a search for lower electronic states, 2 runs (112 to 137 atoms): 69 to 89 s each on 16 vCPUs (AMD EPYC).", "rev-vdW-DF2 force constants of an adsorbate by finite differences in the DFT code, 5 runs (137 atoms): 971 to 1,269 s each on 16 vCPUs (AMD EPYC)."]}